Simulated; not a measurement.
{"formula": "K5SbO4Br2", "space_group": "Amm2", "property": "band gap", "method": {"name": "HSE06, without phonons or spin–orbit coupling, but for the values that name the coupling", "program": "dft", "known_error": "In our tests on 31 oxides and halides of Zn, Cd, Ga, In, Ge, Sn or Sb, HSE06's gap was nearly always narrower than the measured one, by 0.55 eV on average."}, "notes": ["The change that spin–orbit coupling makes to the gap is from HSE06 made self-consistent with it.", "Coordinates of k are in the reciprocal axes of the conventional cell."], "values": {"band_gap_eV": 3.64, "gap_type": "indirect", "valence_top_at": "zone-boundary point k = (0, 1, 0)", "conduction_bottom_at": "Γ", "least_direct_gap_eV": 3.82, "least_direct_gap_at": "Γ", "band_gap_with_spin_orbit_eV": 3.62, "least_direct_gap_with_spin_orbit_eV": 3.76}, "structure": {"cell": {"a": 8.468, "b": 10.263, "c": 6.572}, "sites": [["K", "2a", 0, 0, 0], ["K", "8f", 0.3, 0.1792, 0.347], ["Sb", "2b", 0.5, 0, 0.8619], ["O", "4c", 0.3231, 0, 0.0382], ["O", "4e", 0.5, 0.1476, 0.688], ["Br", "4d", 0, 0.182, 0.6181]], "relaxed_in": "r²SCAN+rVV10", "starting_structure": "a calculated one from the Alexandria database"}, "ground_state": {"method": "r²SCAN+rVV10", "program": "dft", "energy_above_hull_meV_per_atom": 83, "band_gap_eV": 2.82, "band_gap_with_spin_orbit_eV": 2.8, "magnetic_order": "none"}, "run_times": {"this_property": ["HSE06 single point with band energies, 2 runs (12 atoms): 6 s (18 k-points, bands at 1 k-point) and 15 s (45 k-points, bands at 5 k-points) on 16 vCPUs.", "HSE06+SOC single point with band energies (12 atoms, 18 k-points, bands at 1 k-point): 32 s on 16 vCPUs (AMD EPYC).", "Together these used 14 vCPU-minutes."]}}